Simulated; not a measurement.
{"formula": "ZrTi4In", "space_group": "Cmmm", "property": "magnetic moments under pressure", "method": {"name": "r²SCAN, from cells of slightly less and more volume with the shape and atoms relaxed, at 0 K", "program": "dft", "known_error": "In our tests of r²SCAN on three strongly magnetic metals, the net moment's fall with pressure was within 12% of the measured one in two of them, but three times too small in YFe₂, and in 29 crystals whose d ln m/d ln V was 1 or more, another meta-GGA found no magnetic order in half, and typically differed by a factor of two in the rest."}, "notes": ["The remaining notes are on the crystal's structure and ground state.", "r²SCAN can give a metal moments that are too large, or that the real one lacks, and can choose the wrong order."], "structure": {"cell": {"a": 4.355, "b": 12.298, "c": 4.246}, "sites": [["Zr", "2a", 0, 0, 0], ["Ti", "4i", 0, 0.3221, 0], ["Ti", "4j", 0, 0.1723, 0.5], ["In", "2c", 0.5, 0, 0.5]], "relaxed_in": "r²SCAN", "starting_structure": "a calculated one from the Alexandria database"}, "values": {"log_moment_slope_with_log_volume": 5.7, "hydrostatic_bulk_modulus_GPa": 99.5}, "ground_state": {"method": "r²SCAN", "program": "dft", "energy_above_hull_meV_per_atom": 35, "magnetic_order": "antiferromagnetic"}, "notes_on_the_results": {"notes": ["With 2% less and more volume (steps of 0.02 in ln V), and the shape and atoms relaxed, in the same magnetic order, the pressure changes by +2.07 and −1.91 GPa, which is a bulk modulus of 99.5 GPa. Each 1% of volume changes a by 0.42%, b by 0.29% and c by 0.29%.", "The integral of the spin density's size, which is 0.46 μB per atom, changes by −11.71% when squeezed and by +11.08% when stretched, so d ln m/d ln V is 5.70."]}, "run_times": {"this_property": ["r²SCAN relaxation in a fixed cell, 6 runs (6 atoms, 768 k-points, spin-polarised): from 16 s (1 step) to 76 s (3 steps) on 16 vCPUs, summing to 3.2 min."]}}